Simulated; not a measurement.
{"formula": "Ca2Al2O5", "space_group": "Fmmm", "property": "point defect", "of": {"defect": "F on O's site", "site": ["O", "8f", 0.25, 0.25, 0.25]}, "method": {"name": "r²SCAN supercell at one k-point, searched from several starting structures in PBEsol, corrected for its size, and set against HSE06's band edges", "program": "VASP 6.6.1, with our DFT code for the band edges and the permittivity, and pydefect 0.10.1 for the correction"}, "notes": ["The remaining notes are on the crystal's structure and ground state.", "The crystal lies 28 meV per atom above another structure of this formula, a measured one (COD 9002389) in space group Ima2.", "The gap in r²SCAN is typically 20 to 30% too narrow, by our tests."], "caution": "Some of these results are doubtful; see the notes after them.", "values": {"host_band_gap_eV": 5.16, "stable_charges": [1, -1], "further_charges_may_be_stable": true, "transition_levels": [{"charges": "+1/-1", "above_valence_band_eV": 4.93, "below_conduction_band_eV": 0.23}], "formation_energy_with_fermi_level_at_valence_band_top_eV": {"+1": -2.73, "0": 2.28, "-1": 7.12}, "formation_energy_with_fermi_level_in_mid_gap_eV": -0.15, "growth_for_these_energies": {"favours_the_defect": "most", "chemical_potentials_from_elements_at_0_K_eV": {"F": -6.07, "O": -5.54}, "in_equilibrium_with": ["the phases into which the crystal would decompose, in its place", "solid CaO from the Materials Project", "solid Ca₅Al₆O₁₄ from the Materials Project", "solid Ca₆Al₇O₁₆ from the Materials Project", "solid Ca₆Al₇O₁₆F from the Materials Project"]}, "capture_of_a_carrier": {"charge_before": -1, "captures": "hole", "zero_phonon_line_eV": 4.85, "relaxation_energy_eV": 1.51, "mean_phonon_energy_meV": 63, "huang_rhys_factor": 24.1, "classical_barrier_to_nonradiative_capture_eV": 1.84, "emission_peak_if_radiative_eV": 3.33, "emission_width_at_300_K_eV": 0.79}}, "structure": {"cell": {"a": 7.439, "b": 7.616, "c": 14.447}, "sites": [["Ca", "16m", 0, 0.227, 0.1437], ["Al", "8d", 0.25, 0, 0.25], ["Al", "8g", 0.3232, 0, 0], ["O", "8f", 0.25, 0.25, 0.25], ["O", "8h", 0, 0.3356, 0], ["O", "8i", 0, 0, 0.2619], ["O", "16n", 0.2185, 0, 0.1082]], "relaxed_in": "r²SCAN", "starting_structure": "a calculated one from the Alexandria database"}, "ground_state": {"method": "r²SCAN", "program": "our DFT code", "energy_above_hull_meV_per_atom": 28, "magnetic_order": "none"}, "notes_on_the_results": {"notes": ["Charges from +1 to −1 were calculated, in a supercell of 90 atoms whose images lie 11.0 Å apart. There, at one mean-value k-point, away from Γ, VASP relaxed twelve defect structures with PBEsol, and then, with r²SCAN, the best at each charge that the defect held. A relaxation stops, often at its first step in the second functional, once it is predicted to gain under 4 meV more in the first or 8 meV in the second, and that gain is counted. One that runs out of steps may have up to 50 meV left. The size correction (after Kumagai and Oba) uses a static permittivity of 9.8 to 11.7 by axis. Of three sites it is on the one that is lowest at a charge of +1, by 0.00 and 0.11 eV in PBEsol. Its other charges were started only there, and on another site its levels may differ. Of the four sites that O has, only three were calculated.", "Aligned by the mean electrostatic potential, HSE06's valence-band top lies 0.80 eV below r²SCAN's, and its conduction-band bottom 0.19 eV above r²SCAN's, whose gap is 4.16 eV with the supercell's settings. Unless it is said below, a deep level stays put while those edges move, so its depth changes by that edge's shift.", "The level (+1/−1) takes more than one electron at once, but there the charge 0 lies 0.08 eV higher, so near that a negative U isn't shown.", "At a charge of +1, it has 2 Al at 2.01 to 2.05 Å and 4 Ca at 2.49 Å, where O had 2 Al at 1.90 Å and 4 Ca at 2.42 Å. At a charge of −1, it has 2 Al at 2.05 Å and 4 Ca at 2.48 Å, where O had 2 Al at 1.90 Å and 4 Ca at 2.42 Å.", "These energies put the crystal 26 meV per atom above its competing phases of other formulas, which is within the functional's error, so it is taken as level with them, which narrows the chemical potentials' range or fixes them.", "At a charge of −1 the defect can capture a hole from the valence-band top, which frees 4.85 eV. The atoms then move, by 2.5 amu^½ Å in mass-weighted distance, and give 1.51 eV to phonons, so the emission peaks at 3.33 eV. Of that relaxation, 0.32 eV is the correction for the cell's size, mostly for the ions' polarisation beyond it. The motion and its forces are only those within the cell. By the forces that set off that motion, the phonons' mean energy is 63 meV, and so the Huang–Rhys factor is 24. That makes the band 0.72 eV wide at half its height in the cold, and 0.79 eV at 300 K. The two states' parabolas cross 1.8 eV up, which is the classical barrier to capture without light. Any error in HSE06's gap passes into these energies. This capture is at the level (0/−1), 4.85 eV above the valence-band top and 0.31 eV below the conduction-band bottom. That isn't among the levels above, since the state at a charge of 0 misses being stable by 0.08 eV where it comes nearest. In that state, with one unpaired electron and 77% of the atoms' spin on six O and two Al, it has 2 Al at 2.05 Å and 4 Ca at 2.48 Å, where O had 2 Al at 1.90 Å and 4 Ca at 2.42 Å. Stiff modes rule the phonons' mean energy, so the Huang–Rhys factor is a lower bound. The hole is taken from its band's edge, though by this method it first traps itself in this crystal, by 0.36 eV, which would lower the zero-phonon line by as much. In our tests in GaN, this method's emission peaks were 0.15 to 0.9 eV too low.", "At a charge of −1 the extra electrons spread widely from each of the search's usual starting structures that settled in PBEsol, whose conduction band lies too low. So three distorted starting structures were relaxed again at a k-point where that band lies 0.37 eV higher. The lowest structure that kept those electrons localised was relaxed in r²SCAN at the usual k-point, and kept them there too.", "F₂ and O₂ are taken as no richer than at 1000 K and 1 bar, and all else is at 0 K. With the Fermi level less than 2.73 eV above the valence-band top its energy is below zero, so it would form until it had pushed the Fermi level back.", "Only the nearest neighbours are listed, so longer bonds may be left out. HSE06 often makes so wide a gap too narrow, by a few tenths of an eV or, in the widest, by over 2 eV, so levels may lie further from one edge or both than is given, and one just inside the true gap may be missed. The edges' error also passes into the formation energies of charged states, and of those with a shallow or localised carrier."], "on_the_method": {"known_error": "Twenty donors' levels were 0.15 eV from measured ones on average, but the seven deeper than 0.1 eV were 0.4 off and the worst 1.4; formation energies were 0.5 eV off for Schottky and Frenkel pairs, nearly all in halides, and a like calculation of neutral oxygen vacancies was 0.8 eV off."}}, "run_times": {"this_property": ["Our DFT code, r²SCAN single point (18 atoms, 45 k-points): 8 s on 4 vCPUs (AMD EPYC).", "Our DFT code, HSE06 single point (18 atoms, 32 k-points): 25 s on 16 vCPUs (AMD EPYC).", "Our DFT code, r²SCAN single point with band energies (18 atoms, 96 k-points, bands at 4 k-points): 15 s on 4 vCPUs (AMD EPYC).", "Our DFT code, r²SCAN DFPT Γ-point phonons, permittivity and Born charges with their ground state (18 atoms, 45 k-points, further k-points of its own for the field's response): 24 s on 16 vCPUs (AMD EPYC).", "pydefect, finite-size charge corrections, 13 runs: 2 to 3 s each on 4 vCPUs (AMD EPYC), summing to 29 s.", "Its runs, timed or not, include those on the perfect crystal, and any on an element, but not those behind its hull of competing phases."]}}